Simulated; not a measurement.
{"formula": "Ba3Cu2Zn", "space_group": "P4/mmm", "property": "electric field gradients and quadrupole couplings", "method": {"name": "r²SCAN", "program": "dft", "known_error": "In our tests on 74 crystals, 83 quadrupole couplings of various elements lay typically 10% from the measured ones, and within 25% four times in five, though small ones can be far off."}, "notes": ["The gradients are for atoms at rest. Vzz is the tensor's principal value of largest size. A coupling is the size of eQVzz/h, for the isotope's tabulated quadrupole moment Q (Stone, IAEA, INDC(NDS)-0833, 2021). A site's number counts its element's sites in the structure's order."], "caution": "Some of these results are doubtful; see the notes after them.", "values": {"sites": {"Ba1": {"Vzz_1e21_V_per_m2": 1.65, "asymmetry": 0.0, "isotope": "137Ba", "quadrupole_coupling_size_MHz": 9.4, "highest_NQR_line_MHz": 4.7}, "Ba2": {"Vzz_1e21_V_per_m2": -1.17, "asymmetry": 0.0, "isotope": "137Ba", "quadrupole_coupling_size_MHz": 6.69, "highest_NQR_line_MHz": 3.34}, "Cu": {"Vzz_1e21_V_per_m2": -0.46, "asymmetry": 0.0, "Vzz_axis": "along c", "isotope": "63Cu", "quadrupole_coupling_size_MHz": 2.44, "highest_NQR_line_MHz": 1.22}, "Zn": {"Vzz_1e21_V_per_m2": 0.1, "asymmetry": 0.0, "isotope": "67Zn", "quadrupole_coupling_size_MHz": 0.306, "highest_NQR_line_MHz": 0.092}}}, "structure": {"cell": {"a": 3.964, "c": 12.005}, "sites": [["Ba", "1a", 0, 0, 0], ["Ba", "2g", 0, 0, 0.3255], ["Cu", "2h", 0.5, 0.5, 0.164], ["Zn", "1d", 0.5, 0.5, 0.5]], "relaxed_in": "r²SCAN", "starting_structure": "a guess, made by putting other elements into a structure that a learned potential had relaxed, and scaling its cell"}, "ground_state": {"method": "r²SCAN", "program": "dft", "energy_above_hull_meV_per_atom": 127, "magnetic_order": "none"}, "notes_on_the_results": {"notes": ["At Cu, a coarser mesh of k-points changes the gradient by 13%.", "By Löwdin's projections, Cu's d orbitals hold 9.80 electrons, and dxy + dx²−y² − (dxz + dyz)/2 − dz² is 0.00, with z along the axis of Vzz. These counts move charge from anions to cations, so they compare only between sites with like neighbours, and to about 0.03 electron. A positive imbalance makes Vzz more positive, but uneven p orbitals, which aren't counted, often outweigh it.", "At Ba1, Ba2 and Zn, a coarser mesh of k-points may change the gradient by up to a quarter, or by 0.04 × 10²¹ V/m² where it is small."]}, "run_times": {"this_property": ["r²SCAN single point with electric field gradients (6 atoms, 2,250 k-points): 14 s on 16 vCPUs (AMD EPYC).", "r²SCAN single point with electric field gradients (6 atoms, 1,014 k-points): 18 s on 4 vCPUs (AMD EPYC).", "r²SCAN single point (6 atoms, 486 k-points): 20 s on 4 vCPUs (AMD EPYC).", "Together these used 6.3 vCPU-minutes."]}}